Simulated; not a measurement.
{"formula": "TiNi2Pt", "space_group": "Cmcm", "property": "electric field gradients and quadrupole couplings", "method": {"name": "r²SCAN", "program": "our DFT code", "known_error": "These runs use's own PAW data, which differ from the ground state's."}, "notes": ["The gradients are for atoms at rest. Vzz is the tensor's principal value of largest size. A coupling is the size of eQVzz/h, for the isotope's tabulated quadrupole moment Q (Stone, IAEA, INDC(NDS)-0833, 2021).", "Spin–orbit coupling is left out, which can move the gradients at and beside Pt. In our tests it moved some heavy elements' by next to nothing, and Bi's in Bi₂Se₃ by over half.", "We haven't compared a gradient at Pt with measurement, so the known error doesn't cover it."], "caution": "Some of these results are doubtful; see the notes after them.", "values": {"sites": {"Ti": {"Vzz_1e21_V_per_m2": -1.43, "asymmetry": 0.19, "isotope": "49Ti", "quadrupole_coupling_size_MHz": 8.53, "highest_NQR_line_MHz": 1.82}, "Ni": {"Vzz_1e21_V_per_m2": 2.32, "asymmetry": 0.45, "isotope": "61Ni", "quadrupole_coupling_size_MHz": 9.1, "highest_NQR_line_MHz": 4.7}, "Pt": {"Vzz_1e21_V_per_m2": 14.0, "asymmetry": 0.28, "Vzz_axis": "along a (towards a neighbouring Ti)"}}}, "structure": {"cell": {"a": 5.278, "b": 9.038, "c": 4.248}, "sites": [["Ti", "4c", 0, 0.1609, 0.25], ["Ni", "8g", 0.2492, 0.9213, 0.25], ["Pt", "4c", 0, 0.6639, 0.25]], "relaxed_in": "r²SCAN", "starting_structure": "a guess, made by putting other elements into another crystal's structure, and relaxing or resizing it with learned potentials"}, "ground_state": {"method": "r²SCAN", "program": "our DFT code", "energy_above_hull_meV_per_atom": 0, "magnetic_order": "none"}, "notes_on_the_results": {"notes": ["By Löwdin's projections in our DFT code, Pt's d orbitals hold 8.98 electrons, and dxy + dx²−y² − (dxz + dyz)/2 − dz² is +0.02, with z along the axis of Vzz. These counts move charge from anions to cations, so they compare only between sites with like neighbours, and to about 0.03 electron. A positive imbalance makes Vzz more positive, but uneven p orbitals, which aren't counted, often outweigh it.", "The gradient at Pt is what is left of large parts that cancel.", "The gradient at Ni is less sure than the known error says. In our repeats of gradients over 0.3 × 10²¹ V/m² that passed our other checks, our DFT code's and VASP's sizes differed by over a quarter at 17 of 48 sites of Ni, against 4% of the sites of most other elements.", "At Ti and Ni, a coarser mesh of k-points may change the gradient by up to a quarter, or by 0.04 × 10²¹ V/m² where it is small."]}, "run_times": {"this_property": ["Our DFT code, r²SCAN single point with electric field gradients (8 atoms, 4,096 k-points): 2.0 min on 4 vCPUs (Intel Xeon).", "Our DFT code, r²SCAN single point with electric field gradients on a coarser k-mesh as a check (8 atoms, 1,872 k-points): 81 s on 4 vCPUs (Intel Xeon).", "Our DFT code, r²SCAN single point (8 atoms, 864 k-points): 41 s on 4 vCPUs (AMD EPYC).", "Together these used 16 vCPU-minutes."]}}